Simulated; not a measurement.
{"formula": "Mg3(BO3)F3", "space_group": "P6_3/m", "property": "infrared spectrum", "method": {"name": "r²SCAN, from the harmonic vibrations at Γ and the Born charges", "program": "dft", "known_error": "In our tests of r²SCAN on 200 measured infrared and Raman lines of 41 crystals, half of the frequencies were within 1.6% and nine in ten within 7%, soft ones worst, but no intensity was compared with a measurement."}, "notes": ["By symmetry, the optical modes are 6Ag + 3E1g + 7E2g, seen in Raman spectra alone; 3Au + 6E1u, seen in infrared spectra alone; and 4Bg + 6Bu + 3E2u, seen in neither.", "Only a few kinds of bond are examined in naming a mode's motion, so it may also stretch others.", "The lines are at their harmonic, transverse frequencies. Stability away from Γ wasn't calculated. Intensities are areas, averaged over directions and for a mole of the formula as it's written. A relative one has the largest as 100, and is null where symmetry forbids the line. Brackets give the direction of the field that is absorbed. Only the main shares of the kinetic energy are given.", "The remaining notes are on the crystal's structure and ground state.", "The gap in r²SCAN is typically 20 to 30% too narrow, by our tests."], "structure": {"cell": {"a": 8.806, "c": 3.088}, "sites": [["Mg", "6h", 0.367, 0.0299, 0.25], ["B", "2c", "1/3", "2/3", 0.25], ["O", "6h", 0.1545, 0.6042, 0.25], ["F", "6h", 0.3, 0.2101, 0.25]], "relaxed_in": "r²SCAN", "starting_structure": "a calculated one from the Materials Project"}, "values": {"infrared_active_lines": 9, "strongest_line_cm-1": 1249, "its_intensity_km_per_mol": 2002, "total_intensity_km_per_mol": 4875, "highest_polar_longitudinal_frequency_cm-1": 1342, "lines": [{"frequency_cm-1": 134, "symmetry": "Bu", "relative_intensity": null, "raman_active": false, "kinetic_energy": "Mg 53%, O 24%, F 23%"}, {"frequency_cm-1": 137, "symmetry": "E2u", "relative_intensity": null, "raman_active": false, "kinetic_energy": "Mg 45%, O 31%, F 23%"}, {"frequency_cm-1": 173, "symmetry": "E2g", "relative_intensity": null, "raman_active": true, "kinetic_energy": "F 73%, Mg 15%"}, {"frequency_cm-1": 175, "symmetry": "E1g", "relative_intensity": null, "raman_active": true, "kinetic_energy": "F 48%, Mg 48%"}, {"frequency_cm-1": 188, "symmetry": "Ag", "relative_intensity": null, "raman_active": true, "kinetic_energy": "Mg 67%, F 29%"}, {"frequency_cm-1": 218, "symmetry": "Bg", "relative_intensity": null, "raman_active": false, "kinetic_energy": "Mg 56%, F 33%"}, {"frequency_cm-1": 219, "symmetry": "Bu", "relative_intensity": null, "raman_active": false, "kinetic_energy": "F 92%"}, {"frequency_cm-1": 231, "symmetry": "E1u (⊥ c)", "relative_intensity": 8, "raman_active": false, "kinetic_energy": "F 68%, Mg 25%"}, {"frequency_cm-1": 235, "symmetry": "Ag", "relative_intensity": null, "raman_active": true, "kinetic_energy": "F 82%, Mg 18%"}, {"frequency_cm-1": 259, "symmetry": "Bg", "relative_intensity": null, "raman_active": false, "kinetic_energy": "O 64%, F 18%, B 17%", "motion": "shifts BO₃ groups"}, {"frequency_cm-1": 262, "symmetry": "E2g", "relative_intensity": null, "raman_active": true, "kinetic_energy": "Mg 48%, F 43%"}, {"frequency_cm-1": 264, "symmetry": "Au (∥ c)", "relative_intensity": 3, "raman_active": false, "kinetic_energy": "O 50%, F 28%, B 15%", "motion": "shifts BO₃ groups"}, {"frequency_cm-1": 288, "symmetry": "E2u", "relative_intensity": null, "raman_active": false, "kinetic_energy": "O 62%, F 31%", "motion": "turns BO₃ groups"}, {"frequency_cm-1": 292, "symmetry": "E1g", "relative_intensity": null, "raman_active": true, "kinetic_energy": "O 86%", "motion": "turns BO₃ groups"}, {"frequency_cm-1": 350, "symmetry": "Ag", "relative_intensity": null, "raman_active": true, "kinetic_energy": "O 91%", "motion": "turns BO₃ groups"}, {"frequency_cm-1": 360, "symmetry": "E1u (⊥ c)", "relative_intensity": 7, "raman_active": false, "kinetic_energy": "O 38%, Mg 35%, F 22%"}, {"frequency_cm-1": 361, "symmetry": "E2g", "relative_intensity": null, "raman_active": true, "kinetic_energy": "O 58%, Mg 20%", "motion": "shifts BO₃ groups"}, {"frequency_cm-1": 387, "symmetry": "Au (∥ c)", "relative_intensity": 37, "raman_active": false, "kinetic_energy": "Mg 55%, F 42%", "motion": "stretches Mg–F"}, {"frequency_cm-1": 388, "symmetry": "Bu", "relative_intensity": null, "raman_active": false, "kinetic_energy": "O 68%, Mg 32%", "motion": "turns BO₃ groups"}, {"frequency_cm-1": 397, "symmetry": "E1u (⊥ c)", "relative_intensity": 42, "raman_active": false, "kinetic_energy": "Mg 65%, O 20%", "motion": "stretches Mg–O and Mg–F"}, {"frequency_cm-1": 400, "symmetry": "E2u", "relative_intensity": null, "raman_active": false, "kinetic_energy": "Mg 48%, F 46%", "motion": "stretches Mg–F"}, {"frequency_cm-1": 401, "symmetry": "E1g", "relative_intensity": null, "raman_active": true, "kinetic_energy": "Mg 50%, F 40%", "motion": "stretches Mg–F"}, {"frequency_cm-1": 402, "symmetry": "E2g", "relative_intensity": null, "raman_active": true, "kinetic_energy": "Mg 83%"}, {"frequency_cm-1": 410, "symmetry": "Bg", "relative_intensity": null, "raman_active": false, "kinetic_energy": "F 49%, Mg 44%", "motion": "stretches Mg–F"}, {"frequency_cm-1": 455, "symmetry": "Ag", "relative_intensity": null, "raman_active": true, "kinetic_energy": "F 64%, Mg 32%", "motion": "stretches Mg–F"}, {"frequency_cm-1": 459, "symmetry": "Bu", "relative_intensity": null, "raman_active": false, "kinetic_energy": "Mg 86%", "motion": "stretches Mg–F"}, {"frequency_cm-1": 472, "symmetry": "E1u (⊥ c)", "relative_intensity": 33, "raman_active": false, "kinetic_energy": "F 69%, Mg 25%", "motion": "stretches Mg–F"}, {"frequency_cm-1": 510, "symmetry": "E2g", "relative_intensity": null, "raman_active": true, "kinetic_energy": "F 65%, Mg 31%", "motion": "stretches Mg–F"}, {"frequency_cm-1": 510, "symmetry": "Ag", "relative_intensity": null, "raman_active": true, "kinetic_energy": "Mg 82%, F 16%"}, {"frequency_cm-1": 512, "symmetry": "Bu", "relative_intensity": null, "raman_active": false, "kinetic_energy": "F 74%, Mg 19%", "motion": "stretches Mg–F"}, {"frequency_cm-1": 645, "symmetry": "E2g", "relative_intensity": null, "raman_active": true, "kinetic_energy": "O 89%", "motion": "bends BO₃ groups"}, {"frequency_cm-1": 667, "symmetry": "E1u (⊥ c)", "relative_intensity": 0, "raman_active": false, "kinetic_energy": "O 84%", "motion": "bends BO₃ groups"}, {"frequency_cm-1": 731, "symmetry": "Bg", "relative_intensity": null, "raman_active": false, "kinetic_energy": "B 78%, O 22%", "motion": "bends BO₃ groups"}, {"frequency_cm-1": 732, "symmetry": "Au (∥ c)", "relative_intensity": 12, "raman_active": false, "kinetic_energy": "B 78%, O 22%", "motion": "bends BO₃ groups"}, {"frequency_cm-1": 952, "symmetry": "Bu", "relative_intensity": null, "raman_active": false, "kinetic_energy": "O 97%", "motion": "stretches B–O symmetrically"}, {"frequency_cm-1": 957, "symmetry": "Ag", "relative_intensity": null, "raman_active": true, "kinetic_energy": "O 99%", "motion": "stretches B–O symmetrically"}, {"frequency_cm-1": 1249, "symmetry": "E1u (⊥ c)", "relative_intensity": 100, "raman_active": false, "kinetic_energy": "B 77%, O 23%", "motion": "stretches B–O antisymmetrically"}, {"frequency_cm-1": 1354, "symmetry": "E2g", "relative_intensity": null, "raman_active": true, "kinetic_energy": "B 71%, O 28%", "motion": "stretches B–O antisymmetrically"}]}, "ground_state": {"method": "r²SCAN", "program": "dft", "energy_above_hull_meV_per_atom": 0, "magnetic_order": "none"}, "notes_on_the_results": {"notes": ["The Born charges, as means over directions and each element's atoms, are 2.03 for Mg, 1.96 for B, −1.63 for O and −1.06 for F. A line's dipole needn't follow from the mean Born charges, since their principal values run from 0.79 to 2.54 for B and from −2.39 to −1.22 for O."]}, "run_times": {"this_property": ["r²SCAN DFPT Γ-point phonons, permittivity and Born charges with their ground state (20 atoms, 72 k-points, further k-points of its own for the field's response): 29 s on 16 vCPUs (AMD EPYC)."]}}